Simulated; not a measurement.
{"fragment": "SiH2", "formula": "SiH2", "face": "Ru(10-11)", "about": "Part of a network of reactions for the thermal atomic layer deposition of Ru on itself. The slab was cut from the crystal at rev-vdW-DF2's lattice (a = 2.711, c = 4.276 Å), and is 6.5 Å thick, with its lowest 50% of atoms held. In rev-vdW-DF2 its surface energy is 10% above that of the lowest face that was tried, (0001). In rev-vdW-DF2's tests of this slab with Cl, CO and an adatom, a finer k-mesh than the energies' moved an energy of adsorption by up to 0.02 eV (1.0%), a wider cell (where the site was the same) by 0.008 eV (0.4%), and more held layers by 0.09 eV (4.8%), where the percentages are of those energies' mean size.", "method": "Plane-wave PAW DFT. rev-vdW-DF2 made the structures and vibrations, from starts that learned potentials proposed, and r²SCAN+rVV10, optB88-vdW and RPBE are single points on those structures. optB88-vdW is close kin to rev-vdW-DF2, so their agreement shows little, and RPBE has no dispersion, so it binds large fragments too weakly. A star marks what is adsorbed. Each fragment is alone in its cell on a clean face, where a film that grows is crowded and rough. Energies are electronic, with no zero-point energy unless they say so. The slab is Ru56, with its lowest 28 atoms held, in a cell of 0.93 nm² by 22.5 Å, with a dipole correction. Its k-mesh is 2×2 shifted for structures and 3×3 for energies, which are extrapolated from a Gaussian smearing of 0.2 eV. Each energy had a search for lower electronic states. rev-vdW-DF2's also tested for a magnet, and the other methods have spin only where it found one. Free molecules and solids were relaxed in rev-vdW-DF2 too, in cells and meshes of their own, and each method has one cutoff for them and the slab. Atoms count as bonded within 1.22 times the sum of their covalent radii plus 0.1 Å, and hollows of different stacking aren't told apart. Wavenumbers are with the slab held still, so by the reduced mass the stretch of a bond to one of its atoms is too low, by up to about half where that atom is much the lighter.", "search": "The learned potential PET-MAD relaxed 32 starts, which were made by docking it at random sites. It then tried 16 changes to the lowest. Another learned potential relaxed 96 more starts. DFT relaxed 4 of the proposed structures.", "known_errors": ["Against 9 binding energies of H, O and small molecules on Ru, Rh and Ir, derived from measurements, the mean absolute error was 0.33 eV (29% of the mean size) in rev-vdW-DF2, 0.49 (43%) in r²SCAN+rVV10, 0.33 (29%) in optB88-vdW and 0.29 (25%) in RPBE. In rev-vdW-DF2, all of them were too strong. RPBE's error is mostly that of NH₃ and two alkanes, which it binds too weakly or not at all. In rev-vdW-DF2, 7 differences between them of over 0.2 eV (0.61 on average) were 25% off, and 100% had the right sign. So rev-vdW-DF2 missed our pass mark (0.2 eV and 25%, with differences under 50% off and 85% right in sign). Trends between faces are barely tested. No measured case had a halogen, a precursor or a large ligand, or was on Mo or a compound.", "A random 75 early fragments were searched again, about three times as hard and from another seed. In rev-vdW-DF2 that found a state over 0.1 eV lower (3% of a mean formation energy) in 6 of them, by at most 0.8 eV. The larger ones among them had had about 50 to 65 starts on PET-MAD, where later ones have 112."], "first_starts_that_became_something_else_on_PET-MAD": {"2 H* + Si*": 15, "SiH* + H*": 5}, "formation_energy_eV": {"reaction": "SiH4(g) → SiH2* + H2(g)", "rev-vdW-DF2": -2.2, "r²SCAN+rVV10": -2.47, "optB88-vdW": -2.03, "RPBE": -1.68, "range": "0.79 eV, 38% of their mean size (0.44 eV without RPBE)", "signs": "agree"}, "in_rev-vdW-DF2": {"bonded": "Si to 3 Ru; H to 1 Ru", "bonds_to_the_slab_Å": {"Si1–Ru(s)": [2.37, 2.38, 2.39], "H3–Ru(s)": [1.71]}, "own_bonds_Å": {"Si1–H2": 1.5, "Si1–H3": 1.81}, "bader_charge_e": 0.28, "bader_charges_e": {"Si1": 1.25, "H2": -0.61, "H3": -0.36}, "work_function_eV": {"clean": 5.2, "with_it": 5.02}, "d_band_centre_of_the_bonded_atoms_when_clean_eV": -1.38, "largest_move_of_a_slab_atom_Å": 0.14, "wavenumbers_cm-1": "176 190 357 368 475 544 808 1646 2121", "poses_and_their_eV_above_it_on_the_structures_mesh": [["Si to 3 Ru; H to 1 Ru", 0.0], ["Si to 3 Ru; H to 1 Ru", 0.07]], "structure_Å": "Si1 0.00 0.00 1.61; H2 -0.22 0.00 3.09; H3 1.80 0.00 1.79; Ru(s) -0.55 1.36 -0.27; Ru(s) -0.56 -1.37 -0.26; Ru(s) 1.81 -0.01 0.07"}, "doubts": ["Some of these results are doubtful; see the notes after them."], "notes_on_the_results": {"doubts": ["In DFT 2 of its 4 starts didn't stay whole, and the lowest of those became 2 H* + Si*, so this minimum may be a high and short-lived one, whose energy is no guide to how strongly the face binds it."]}, "run_times": ["a search for a fragment's poses with the learned potential PET-MAD (59 atoms): 121 s on 16 vCPUs (Intel Xeon).", "relaxations with a learned potential, and not DFT (59 atoms): 18 s on one shared H100.", "rev-vdW-DF2 relaxation of a slab, 5 runs (56 to 59 atoms): 27 to 139 s each on 16 vCPUs (AMD EPYC, Intel Xeon).", "rev-vdW-DF2 single point on a slab, with a search for lower electronic states, 3 runs (56 to 59 atoms): 19 to 431 s each on 16 vCPUs (AMD EPYC, Intel Xeon).", "r²SCAN+rVV10 single point on a slab, with a search for lower electronic states, 2 runs (56 to 59 atoms): 134 to 243 s each on 16 vCPUs (AMD EPYC, Intel Xeon).", "optB88-vdW single point on a slab, with a search for lower electronic states, 2 runs (56 to 59 atoms): 34 to 45 s each on 16 vCPUs (AMD EPYC).", "RPBE single point on a slab, with a search for lower electronic states, 2 runs (56 to 59 atoms): 65 to 144 s each on 16 vCPUs (Intel Xeon).", "rev-vdW-DF2 force constants of an adsorbate by finite differences in the DFT code (59 atoms): 237 s on 16 vCPUs (AMD EPYC)."]}